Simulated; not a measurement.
{"formula": "NaBaEuSi3O9", "space_group": "P2_12_12_1", "property": "Bader charges", "method": {"name": "r²SCAN, with Bader's analysis of the density", "program": "our DFT code", "known_error": "In our tests on over 100 crystals, our DFT code's and VASP's mean charges of an element differed by 0.01 e in the median, and by about 0.3 e at most, in perchlorates, where our DFT code's match a calculation with all the electrons."}, "notes": ["Sites are numbered by element in the order of the structure's list, and are given only where an element's atoms differ by 0.05 e or more.", "A Bader charge is not an oxidation state: in a salt it's usually smaller, and in an alloy it also counts how the atoms share the space.", "Our own script averages the atoms' charges, and gives any maximum of the density on a bond between two like atoms of a non-metal or metalloid to those atoms.", "The remaining notes are on the crystal's structure and ground state.", "r²SCAN puts Eu's filled 4f levels too high, which narrows the gap of a compound of divalent Eu or closes it, and its volume can be 5% too small. It also binds trivalent Eu too weakly, by about 0.6 eV for each Eu atom beyond its usual error, in our test against measurement.", "Beside the open 4f shell of trivalent Ce, Eu or Yb, the gap in r²SCAN usually opens at the 4f levels, and was 4 to 8 times too narrow in our tests on five oxides.", "r²SCAN can choose the wrong magnetic order, or give one to a crystal that really has none."], "caution": "The crystal's structure or ground state is in some doubt; see the notes after the results.", "values": {"mean_charges_e": {"Na": 0.89, "Ba": 1.68, "Eu": 2.19, "Si": 3.31, "O": -1.63}, "charges_of_unlike_sites_e": {"O1": -1.58, "O2": -1.6, "O3": -1.7, "O4": -1.71, "O5": -1.71, "O6": -1.59, "O7": -1.6, "O8": -1.6, "O9": -1.6}, "mean_basin_volumes_Å3": {"Na": 8.7, "Ba": 24.2, "Eu": 15.3, "Si": 2.8, "O": 16.3}}, "structure": {"cell": {"a": 5.662, "b": 11.47, "c": 12.515}, "sites": [["Na", "4a", 0.0684, 0.2146, 0.1072], ["Ba", "4a", 0.1028, 0.8832, 0.0811], ["Eu", "4a", 0.1147, 0.5301, 0.1388], ["Si", "4a", 0.0963, 0.1506, 0.8588], ["Si", "4a", 0.1025, 0.8022, 0.812], ["Si", "4a", 0.1018, 0.412, 0.8776], ["O", "4a", 0.0129, 0.5039, 0.964], ["O", "4a", 0.0347, 0.5571, 0.5679], ["O", "4a", 0.0878, 0.6786, 0.7424], ["O", "4a", 0.1051, 0.9024, 0.7158], ["O", "4a", 0.1099, 0.2768, 0.9275], ["O", "4a", 0.1285, 0.3126, 0.6143], ["O", "4a", 0.1399, 0.8771, 0.3184], ["O", "4a", 0.1488, 0.5609, 0.3216], ["O", "4a", 0.156, 0.1859, 0.377]], "relaxed_in": "r²SCAN", "starting_structure": "a measured one from the Crystallography Open Database"}, "ground_state": {"method": "r²SCAN", "program": "our DFT code", "energy_above_hull_meV_per_atom": 0, "magnetic_order": "ferromagnetic", "kind_of_order_is_decided_in_this_method": false}, "notes_on_the_results": {"notes": ["The remaining notes are on the crystal's structure and ground state.", "Its Eu has a moment of about 6 μB, which marks it as trivalent, or nearly so. The real trivalent ion has no moment in its ground state, since its orbital moment, which is left out here, cancels its spin. r²SCAN also puts its one empty majority-spin 4f level at or just above the Fermi level, which closes any real gap or makes it far too narrow.", "The magnetic order is undecided, since the lowest states are too close to rank with confidence."]}, "run_times": {"this_property": ["Our DFT code, r²SCAN single point with Bader charges (60 atoms, 60 k-points, spin-polarised): 11 min on 16 vCPUs (AMD EPYC)."]}}